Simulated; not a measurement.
{"film": "amorphous In–Ga–Zn oxide (In:Ga:Zn = 5:1:6)", "defect": "one added H", "method": "Plane-wave PAW DFT in VASP 6.6.1, with the potentials In_d, Ga_d_GW, Zn, O and H, at 450 eV, in a periodic amorphous cell of about 72 metal atoms, made self-consistent at the one k-point (¼, ¼, ¼). Each run begins with a rough one in PBEsol, which in a charged cell gives a BRMIX warning, as it starts from neutral atoms. Every run is a single point at a structure that r²SCAN relaxed in our DFT code, in a cell that a learned potential had quenched. A defect's structure is a minimum from a search about one site. It needn't be the lowest there, nor its charge the stable one. The cell has one defect for about 100 O, and a uniform background cancels any charge. Its O are matched to the perfect film's by the least movement, which also names any vacant site, and a distance from the defect is from the nearest of that site and its H. The O K edge is the absorption of X-rays by one O's 1s electron, in the dipole approximation, as the mean of three polarisations. The cell is made self-consistent, without spin, with a whole 1s electron or half of one taken from that O and from the cell, in the meta-GGA r²SCAN or LAK. With that density held, the empty levels are found at four special k-points. A line's energy is its level, plus the cost in total energy of the whole hole in the same functional, plus one constant for each method, which puts crystalline ZnO's highest peak at 537.6 eV, the median of seven published spectra, which span 1.1 eV. Lines are Gaussians, 1 eV wide at half height, and there are no vibrations or excitations of a second electron. Everything is for 528 to 548 eV. The edge is where the cross-section first reaches 0.25 Mb, the mean energy is weighted by it, and a peak is a maximum that stands out by 3% of the highest. An initial-state shift is the depth of r²SCAN's 1s level with no hole, less the mean in the perfect cell. For that, the levels of the half of the atoms that lie furthest from the defect are aligned with the perfect cell's. The O is the hydroxyl's, or at a vacancy the one within 4 Å whose level the vacancy changes most, up or down. It's compared with the O at the same site of the perfect film. A film's spectrum would be the mean over all its O. The initial-state shifts aren't corrected for the charged defect's periodic images or background. In, Ga and Zn count as bonded to O within 2.65, 2.35 and 2.5 Å, and to H within 2.45, 2.2 and 2.25, and H to O within 1.3.", "film's_making": "The film is modelled by 7 cubic, periodic and stoichiometric cells of 162 atoms, with no surface and no hydrogen of their own. A learned potential cooled each from a melt, at 10 K/ps from 1,900 to 700 K, at no pressure. 1 more of this film's cells was dropped for beginning to crystallise. r²SCAN relaxed the cells to zero pressure, though a cube keeps a shear stress of about 1 GPa, and aged them: it put a vacancy (neutral, and +2) or a proton at each O, or a hydride beside each metal atom, relaxed, undid that and relaxed again, and kept any form that was over 0.04 eV lower with no O–O or metal–metal bond. A wider search can still find lower ones. A sputtered or ALD film isn't made so, and its structure may differ.", "known_errors": "At three sites in r²SCAN with a whole hole, a 3×3×3 mesh in place of the four k-points changed the cross-section by 1% on average, and moved the edge and peaks by at most 0.1 eV, though a faint peak can come or go. No larger cell was tried, and no second code has repeated a spectrum.", "lab_check": "Six measured peaks of crystalline β-Ga₂O₃, In₂O₃ and Mg(OH)₂ were compared with our nearest ones. On the scale that we had fixed beforehand, from the highest peaks of ZnO and MgO, r²SCAN's with a whole hole were 1.0 eV off on average, or 30% of the peaks' spacing, which misses our bar of 15%. That matched different peaks of MgO, so after seeing the spectra we set the scale here on ZnO alone. On it the miss is 0.5 eV (15%) with a whole hole in either functional, which is no fresh test. Half a hole does as well on the oxides, but gives no separate first peak in the hydroxide. The heights weren't checked, and we found no measured spectrum of a film like these or of a defect.", "series": "O K edges: added H atoms in amorphous In–Ga–Zn oxide (In:Ga:Zn = 5:1:6)", "cell": {"name": "cell 6, site 130", "atoms_with_no_defect": "In30 Ga6 Zn36 O90", "side_Å": 12.75, "film's_density_g/cm³": 6.14}, "charge": "+1", "hydrogen_is": "a hydroxyl", "atoms_within_4_Å_of_the_defect_or_described_below,_by_their_numbers_in_this_cell,_xyz_in_Å": "H 162: 0.00 0.00 0.00; O 118: 0.51 -0.39 -0.73; O 130: -2.36 -0.39 -0.45; O 107: 2.03 0.24 1.41; In 15: -1.12 -1.64 -1.63; O 138: -1.28 1.56 1.59; In 14: 2.45 0.75 -0.66; Zn 39: 0.05 0.97 -2.48; O 78: -0.77 2.26 -1.22; Zn 68: -2.24 1.49 -0.14; In 27: 0.50 1.39 2.65; In 24: 1.65 -1.91 1.75; Zn 61: -1.86 -2.17 1.41; O 137: -0.21 -1.96 2.57; Zn 49: -0.06 3.24 0.34; O 147: -1.18 -3.15 -0.18; O 160: -0.63 -0.64 -3.37; O 154: 1.92 1.30 -2.68; O 119: 1.35 3.03 1.70; O 136: 2.24 -3.05 0.19", "O": "atom 118", "is": "a hydroxyl's O", "neighbours_(and_how_many_O_each_metal_has)": "In at 2.24 Å (6 O), In at 2.25 Å (5 O), Zn at 2.27 Å (5 O); H at 0.970 Å", "from_the_defect_Å": 0.97, "in_the_perfect_film": "In at 2.11 Å (5 O), In at 2.17 Å (5 O), In at 2.20 Å (5 O)", "moved_from_there_Å": 0.95, "initial-state_shift_in_r²SCAN_eV": 0.59, "of_which_the_change_from_the_perfect_film_eV": 0.93, "absorption_in_the_perfect_film": {"cross-section_in_Mb_at_every_0.5_eV_from_528_eV": {"r²SCAN, whole hole": "0.00 0.00 0.00 0.00 0.02 0.07 0.19 0.41 0.72 1.00 1.01 0.82 0.63 0.61 0.62 0.57 0.62 0.73 0.77 0.75 0.65 0.58 0.54 0.49 0.44 0.37 0.33 0.33 0.33 0.33 0.35 0.38 0.42 0.44 0.39 0.35 0.32 0.34 0.39 0.42 0.42", "r²SCAN, half a hole": "0.00 0.00 0.01 0.02 0.06 0.14 0.26 0.47 0.75 0.98 1.07 0.90 0.78 0.78 0.68 0.64 0.78 0.88 0.92 0.89 0.82 0.80 0.73 0.64 0.54 0.47 0.44 0.41 0.38 0.37 0.39 0.43 0.50 0.50 0.44 0.38 0.37 0.42 0.46 0.46 0.44", "LAK, whole hole": "0.00 0.00 0.00 0.00 0.02 0.07 0.20 0.42 0.72 0.98 0.99 0.81 0.64 0.61 0.60 0.55 0.61 0.71 0.75 0.72 0.62 0.54 0.50 0.45 0.41 0.36 0.33 0.34 0.33 0.33 0.35 0.39 0.43 0.43 0.38 0.34 0.32 0.33 0.38 0.42 0.41"}, "peaks_in_eV_(and_Mb)": {"r²SCAN, whole hole": "532.7 (1.04), 537.1 (0.78), 544.4 (0.44)", "r²SCAN, half a hole": "532.9 (1.07), 537.0 (0.92), 544.2 (0.51), 547.2 (0.47)", "LAK, whole hole": "532.7 (1.02), 537.0 (0.75), 544.2 (0.44)"}, "edge_eV": {"r²SCAN, whole hole": 531.17, "r²SCAN, half a hole": 530.95, "LAK, whole hole": 531.14}, "mean_energy_eV": {"r²SCAN, whole hole": 538.2, "r²SCAN, half a hole": 538.22, "LAK, whole hole": 538.18}}, "absorption_with_the_defect": {"cross-section_in_Mb_at_every_0.5_eV_from_528_eV": {"r²SCAN, whole hole": "0.00 0.00 0.00 0.00 0.00 0.00 0.00 0.01 0.04 0.10 0.21 0.38 0.65 1.05 1.42 1.34 0.95 0.81 0.85 0.94 1.03 0.97 0.78 0.57 0.45 0.43 0.46 0.50 0.55 0.56 0.51 0.45 0.42 0.38 0.33 0.31 0.33 0.37 0.41 0.41 0.39", "r²SCAN, half a hole": "0.00 0.00 0.00 0.00 0.00 0.00 0.01 0.02 0.05 0.10 0.18 0.32 0.50 0.63 0.81 0.92 0.92 0.89 0.91 1.10 1.35 1.42 1.13 0.80 0.63 0.60 0.63 0.67 0.71 0.68 0.62 0.57 0.51 0.44 0.38 0.36 0.39 0.44 0.47 0.46 0.46", "LAK, whole hole": "0.00 0.00 0.00 0.00 0.00 0.00 0.00 0.01 0.04 0.10 0.21 0.38 0.66 1.11 1.47 1.34 0.92 0.75 0.81 0.91 0.99 0.95 0.78 0.58 0.45 0.41 0.43 0.46 0.51 0.53 0.51 0.46 0.42 0.38 0.34 0.31 0.31 0.34 0.38 0.40 0.39"}, "peaks_in_eV_(and_Mb)": {"r²SCAN, whole hole": "535.2 (1.46), 538.0 (1.03), 542.3 (0.56)", "r²SCAN, half a hole": "535.7 (0.93), 538.3 (1.44), 542.0 (0.71)", "LAK, whole hole": "535.1 (1.49), 538.1 (1.00), 542.5 (0.53)"}, "edge_eV": {"r²SCAN, whole hole": 533.14, "r²SCAN, half a hole": 533.28, "LAK, whole hole": 533.13}, "mean_energy_eV": {"r²SCAN, whole hole": 539.05, "r²SCAN, half a hole": 539.65, "LAK, whole hole": 538.99}}, "change_from_the_perfect_film_eV": {"edge": {"r²SCAN, whole hole": 1.97, "r²SCAN, half a hole": 2.33, "LAK, whole hole": 1.98}, "mean energy": {"r²SCAN, whole hole": 0.85, "r²SCAN, half a hole": 1.44, "LAK, whole hole": 0.81}}, "run_times": ["r²SCAN ground state, with core levels and field gradients, in VASP, 2 runs (162 to 163 atoms): 634 to 850 s each on 16 vCPUs (AMD EPYC, Intel Xeon).", "r²SCAN single point with a core hole, and its absorption at that density, in VASP, 2 runs (162 to 163 atoms): 1,551 to 2,474 s each on 16 vCPUs (Intel Xeon).", "r²SCAN single point with half a core hole, and its absorption at that density, in VASP, 2 runs (162 to 163 atoms): 1,256 to 2,113 s each on 16 vCPUs (AMD EPYC).", "LAK single point with a core hole, and its absorption at that density, in VASP, 2 runs (162 to 163 atoms): 2,255 to 3,095 s each on 16 vCPUs (AMD EPYC).", "LAK ground state, with core levels and field gradients, in VASP, 2 runs (162 to 163 atoms): 693 to 858 s each on 16 vCPUs (AMD EPYC)."]}